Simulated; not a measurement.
{"subject": "Diffusion of one Zn adatom at an A step (with a square microfacet) of Zn(0001)", "series": ["Adatoms at an A step (with a square microfacet) of Zn(0001), in which the adatom changes", "Zn adatoms at an A step (with a square microfacet) of metals' close-packed faces, in which the substrate's metal changes", "Metals' own adatoms at an A step (with a square microfacet) of metals' close-packed faces, in which the metal changes"], "substrate": "The cell has Zn₁₀₈ and one adatom, in 7.78 × 18.63 Å at 90°, and is 25.7 Å high. It was cut from the hcp crystal (a = 2.594 Å in r²SCAN+rVV10, and r²SCAN+rVV10's c/a of 1.881), with close-packed rows along x, and its lowest 54 atoms are held. The slab is the vicinal (1 0 -1 8) face, whose straight steps have no kinks and lie only four or five rows apart. The clean slab was relaxed in each semilocal method, also from one random shake, which found nothing lower by over 0.02 eV. No other reconstruction was tried, whatever the real face does.", "method": {"r²SCAN+rVV10": "Plane-wave PAW in the DFT code, with a cutoff of 450 eV (the middle of a smooth one), 4 × 2 k-points shifted off Γ, Gaussian smearing of 0.15 eV extrapolated to zero, and a dipole correction. Sites and saddles were run without spin, unless a test of each found a lower magnetic state. Each site and saddle is converged to 0.03 eV/Å on DFT's own forces, and each saddle's DFT curvature along its path is negative or nearly zero, unless a doubt says otherwise. Forces had an SCF tolerance of 1e-6 eV an atom, which is looser than the default. Each energy had the default, and the program's search for lower electronic states.", "PBEsol": "Converged in the same way at its own lattice constant (+0.1%), with a cutoff of 420 eV. Its points began at r²SCAN+rVV10's, and it had no search of its own for other sites or paths.", "RPBE": "Converged in the same way at its own lattice constant (+3.2%), with a cutoff of 420 eV. r²SCAN+rVV10's points didn't give its barriers, so it had a search of its own, from those paths.", "search": "The learned potential PET-MAD-S v1.6.0, corrected to this case's 40 r²SCAN+rVV10 points, proposed the structures. From 18 unlike places it found 5 sites and traced 3 paths between sites, and 1 exchange with one surface atom, of which DFT followed the lowest if it came within about 0.6 eV of the hops. Every energy here is DFT's, but which sites a saddle joins, and the stability of each point in other directions, rest on that corrected potential.", "left_out": "The energies have no zero-point or thermal part, and no spin–orbit coupling. The cell is neutral, and the surface has no defects but those named."}, "known_errors": ["Against 5 measured barriers along steps, r²SCAN+rVV10's median error is 35% (0.27 eV), and against 10 measured Ehrlich–Schwoebel barriers it is 0.15 eV (120% of their mean size), with 0.68 eV the worst. PBEsol's are 39% and 136%, and RPBE's 30% and 98%. Always guessing the median measured value would err by 18% and 0.05 eV (44%), so both miss our marks. It was noticed afterwards that one measured descent probably counts from a trap at the step's brink. Counted so, r²SCAN+rVV10's median error falls to 0.10 eV (85%), which still misses. Real steps have kinks, at which descent can be easier. On flat faces, mostly of metals, r²SCAN+rVV10's barriers have a median error of 26% against 87 measurements, which misses our mark of 20%.", "Against 26 measured adsorption energies of metal atoms, nearly all on metals, r²SCAN+rVV10's median error is 26% (0.53 eV; always guessing the measured median gives 15%), and it binds too strongly in 21. That misses our mark of 10%.", "A harder search from other starts, begun on another potential, was made for 7 random cases of this sort (1 slower one had not ended, and may do worse). It changed none of 27 barriers by over 0.03 eV, and 1 more had a value in only one of the searches. Rearranged structures are only met by chance, and it met one over 0.1 eV below the usual search's lowest in none of those cases.", "In 4 random cases at steps, one more layer with a finer k-mesh and more vacuum changed barriers by a mean of 0.02 eV (4% of their mean size) and at most 0.05 eV, and adsorption energies by a mean of 0.01 eV (1% or less of their mean size) and at most 0.01 eV. It changed one case's Ehrlich–Schwoebel barriers by more, from +0.09 to -0.06 eV by a hop, and from -0.07 to -0.16 by exchange. Wider terraces weren't tried. "], "meanings": "An adsorption energy is from the clean slab and the free atom, and is negative where the atom binds. The terrace's hop runs along the step, between the first and second rows behind the edge's own. A barrier for descending counts from the lowest site at the brink, or from the terrace's if the brink has none. An Ehrlich–Schwoebel barrier is the descent's saddle less that of the terrace's hop. In an exchange the adatom takes the place of an atom of the edge, and pushes it out to the step's foot. Exchange on the terrace and along the foot isn't covered, though on some (100) faces it is the terrace's easier move.", "energies_eV": {"barrier for hopping on the terrace": {"r²SCAN+rVV10": 0.017, "PBEsol": 0.014}, "barrier for hopping along the step's foot": {"r²SCAN+rVV10": 0.213, "PBEsol": 0.205, "RPBE": 0.139}, "barrier for descending by a hop": {"r²SCAN+rVV10": 0.099, "PBEsol": 0.068, "RPBE": 0.039}, "Ehrlich–Schwoebel barrier, by a hop": {"r²SCAN+rVV10": 0.077, "PBEsol": 0.039}, "barrier for descending by exchange": {"r²SCAN+rVV10": 0.127, "PBEsol": 0.085, "RPBE": 0.169}, "Ehrlich–Schwoebel barrier, by exchange": {"r²SCAN+rVV10": 0.105, "PBEsol": 0.056}, "energy at the step's foot, from the terrace": {"r²SCAN+rVV10": -0.899, "PBEsol": -0.854}, "adsorption energy at the step's foot": {"r²SCAN+rVV10": -1.428, "PBEsol": -1.33, "RPBE": -0.58}}, "not_found": ["RPBE has no barrier for hopping on the terrace, as its search found no stable site or no path for that."], "agreement_between_methods": ["The barrier for hopping along the step's foot spans 0.074 eV among these 3 methods, or 40% of their mean size.", "The adsorption energy at the step's foot spans 0.848 eV among these 3 methods, or 76% of their mean size.", "Of descent by a hop and descent by exchange, descent by a hop is lower in r²SCAN+rVV10 and RPBE, while the two lie within 0.02 eV in PBEsol.", "They agree on the sign of each energy that more than one of them gives."], "rates_per_second": {"about": "At 25, 100, 250 and 400 °C, for crossing one copy of that saddle from the site that its barrier counts from, by transition-state theory with no tunnelling or recrossing. Every method takes r²SCAN+rVV10's prefactors, which treat the adatom alone, on a held slab, as a quantum harmonic oscillator. The prefactors haven't been checked against measurements, and an error of 0.1 eV in a barrier changes a rate 49-fold at 25 °C and 5.6-fold at 400 °C.", "hopping on the terrace": {"prefactor": "7.9e11, 7.9e11, 7.8e11, 7.8e11 (from vibrations of 0.8, 0.9 and 2.3 THz at the site, and 0.9 and 2.4 THz across the saddle)", "note": "The barrier is under 3 kT from 25 °C in r²SCAN+rVV10 and PBEsol. The motion is then no longer by separate hops, and the rate is only a scale.", "r²SCAN+rVV10": "4.1e11, 4.6e11, 5.4e11, 5.9e11", "PBEsol": "4.6e11, 5.1e11, 5.8e11, 6.2e11", "fastest_over_slowest": "1.1, 1.1, 1.1, 1.1"}, "hopping along the step's foot": {"prefactor": "2.9e12, 2.8e12, 2.8e12, 2.8e12 (from vibrations of 2.8, 3.5 and 4.4 THz at the site, and 3.5 and 4.4 THz across the saddle)", "note": "The barrier is under 3 kT from 400 °C in RPBE. The motion is then no longer by separate hops, and the rate is only a scale.", "r²SCAN+rVV10": "7.2e8, 3.8e9, 2.5e10, 7.2e10", "PBEsol": "9.8e8, 4.8e9, 3.0e10, 8.3e10", "RPBE": "1.3e10, 3.8e10, 1.3e11, 2.6e11", "fastest_over_slowest": "18, 10, 5.2, 3.6"}, "descending by a hop": {"prefactor": "7.9e11, 7.9e11, 7.8e11, 7.8e11 (assumed to be that for hopping on the terrace, so these rates may be tenfold off or more)", "note": "The barrier is under 3 kT from 25 °C in PBEsol and RPBE, and from 250 °C in r²SCAN+rVV10. The motion is then no longer by separate hops, and the rate is only a scale.", "r²SCAN+rVV10": "1.7e10, 3.6e10, 8.7e10, 1.4e11", "PBEsol": "5.6e10, 9.5e10, 1.7e11, 2.4e11", "RPBE": "1.7e11, 2.3e11, 3.3e11, 4.0e11", "fastest_over_slowest": "10, 6.5, 3.8, 2.8"}, "descending by exchange": {"prefactor": "7.9e11, 7.9e11, 7.8e11, 7.8e11 (assumed to be that for hopping on the terrace, so these rates may be tenfold off or more)", "note": "The barrier is under 3 kT from 100 °C in PBEsol, and from 250 °C in r²SCAN+rVV10, and from 400 °C in RPBE. The motion is then no longer by separate hops, and the rate is only a scale.", "r²SCAN+rVV10": "5.6e9, 1.5e10, 4.7e10, 8.8e10", "PBEsol": "2.9e10, 5.6e10, 1.2e11, 1.8e11", "RPBE": "1.1e9, 4.1e9, 1.8e10, 4.3e10", "fastest_over_slowest": "26, 14, 6.4, 4.3"}}, "sites_and_saddles_in_r²SCAN+rVV10": {"terrace site": {"nearest_neighbours_A": "2 Zn at 2.73, 1 Zn at 2.75", "distance_beyond_the_edge's_row_A": -3.64, "height_over_the_edge's_row_A": 2.69, "most_displaced_atom_of_the_slab": "Zn, by 0.06 Å", "adatom's_Bader_charge_e": 0.03, "adatom's_Hirshfeld_moment_muB": 0.0, "change_in_the_work_function_eV": 0.02, "atoms_around_the_adatom_A": "Zn 0.00 0.00 0.00; Zn 1.32 -0.10 -2.39; Zn -1.31 -0.10 -2.40; Zn 0.00 2.05 -1.83; Zn 0.00 -2.17 -3.08; Zn -2.60 2.04 -1.88; Zn 2.60 2.04 -1.88"}, "saddle on the terrace": {"energy_over_the_terrace_site_eV": 0.017, "nearest_neighbours_A": "1 Zn at 2.66, 1 Zn at 2.72", "distance_beyond_the_edge's_row_A": -3.23, "height_over_the_edge's_row_A": 2.78, "most_displaced_atom_of_the_slab": "Zn, by 0.11 Å", "adatom's_Bader_charge_e": 0.03, "adatom's_Hirshfeld_moment_muB": 0.0, "change_in_the_work_function_eV": 0.01, "adatom's_rough_share_of_the_motion_along_the_path": 0.96, "atoms_around_the_adatom_A": "Zn 0.00 0.00 0.00; Zn 0.64 1.66 -1.98; Zn -0.68 -0.48 -2.59; Zn 1.93 -0.46 -2.62; Zn -1.98 1.66 -2.06; Zn 3.22 1.67 -2.07; Zn 0.62 -2.55 -3.27; Zn -3.27 -0.46 -2.61"}, "site at the brink": {"energy_over_the_terrace_site_eV": -0.004, "nearest_neighbours_A": "2 Zn at 2.65", "distance_beyond_the_edge's_row_A": -2.17, "height_over_the_edge's_row_A": 2.8, "most_displaced_atom_of_the_slab": "Zn, by 0.17 Å", "adatom's_Bader_charge_e": 0.04, "adatom's_Hirshfeld_moment_muB": 0.0, "change_in_the_work_function_eV": -0.03, "atoms_around_the_adatom_A": "Zn 0.00 0.00 0.00; Zn 1.32 0.60 -2.22; Zn -1.32 0.60 -2.22; Zn 0.00 -1.48 -2.94; Zn 0.00 2.79 -2.17; Zn 2.59 -1.49 -2.90; Zn -2.60 -1.49 -2.90"}, "saddle of the descent by a hop": {"energy_over_the_terrace_site_eV": 0.094, "nearest_neighbours_A": "1 Zn at 2.60, 1 Zn at 2.71, 1 Zn at 3.02", "distance_beyond_the_edge's_row_A": -0.8, "height_over_the_edge's_row_A": 2.47, "most_displaced_atom_of_the_slab": "Zn, by 0.13 Å", "adatom's_Bader_charge_e": 0.02, "adatom's_Hirshfeld_moment_muB": 0.0, "change_in_the_work_function_eV": 0.06, "adatom's_rough_share_of_the_motion_along_the_path": 0.94, "atoms_around_the_adatom_A": "Zn 0.00 0.00 0.00; Zn 0.37 -0.78 -2.45; Zn -0.97 1.47 -2.06; Zn 1.67 1.44 -2.06; Zn -2.23 -0.75 -2.39; Zn 2.95 -0.75 -2.42"}, "saddle of the descent by exchange": {"energy_over_the_terrace_site_eV": 0.122, "nearest_neighbours_A": "1 Zn at 2.47, 1 Zn at 2.49, 1 Zn at 2.77, 1 Zn at 2.78", "distance_beyond_the_edge's_row_A": -0.76, "height_over_the_edge's_row_A": 2.01, "most_displaced_atom_of_the_slab": "Zn, by 0.48 Å", "adatom's_Bader_charge_e": 0.02, "adatom's_Hirshfeld_moment_muB": 0.0, "change_in_the_work_function_eV": 0.0, "adatom's_rough_share_of_the_motion_along_the_path": 0.39, "atoms_around_the_adatom_A": "Zn 0.00 0.00 0.00; Zn -0.73 1.70 -1.64; Zn 0.76 -0.97 -2.17; Zn 1.96 1.25 -1.50; Zn -1.83 -0.87 -1.90; Zn -3.25 1.28 -1.60; Zn 3.33 -0.91 -1.98; Zn -0.58 -3.05 -2.55; Zn 0.72 1.27 -3.88"}, "site at the step's foot": {"energy_over_the_terrace_site_eV": -0.899, "nearest_neighbours_A": "2 Zn at 2.50, 2 Zn at 2.58, 1 Zn at 2.59", "distance_beyond_the_edge's_row_A": 2.18, "height_over_the_edge's_row_A": -0.13, "most_displaced_atom_of_the_slab": "Zn, by 0.31 Å", "adatom's_Bader_charge_e": 0.02, "adatom's_Hirshfeld_moment_muB": 0.0, "change_in_the_work_function_eV": -0.02, "atoms_around_the_adatom_A": "Zn 0.00 0.00 0.00; Zn -1.33 -2.10 -0.25; Zn 1.33 -2.11 -0.25; Zn -1.35 0.08 -2.20; Zn 1.35 0.08 -2.20; Zn 0.00 2.18 -1.40; Zn 0.00 -2.11 -2.70; Zn -2.60 2.20 -1.49; Zn 2.60 2.20 -1.49"}, "saddle along the step's foot": {"energy_over_the_terrace_site_eV": -0.686, "nearest_neighbours_A": "1 Zn at 2.42, 1 Zn at 2.50, 2 Zn at 2.72", "distance_beyond_the_edge's_row_A": 2.42, "height_over_the_edge's_row_A": -0.16, "most_displaced_atom_of_the_slab": "Zn, by 0.58 Å", "adatom's_Bader_charge_e": 0.07, "adatom's_Hirshfeld_moment_muB": 0.0, "change_in_the_work_function_eV": -0.03, "adatom's_rough_share_of_the_motion_along_the_path": 0.94, "atoms_around_the_adatom_A": "Zn 0.00 0.00 0.00; Zn 0.00 -2.41 -0.15; Zn 0.00 -0.14 -2.50; Zn 1.30 1.91 -1.43; Zn -1.30 1.91 -1.43; Zn 2.59 -0.20 -2.01; Zn -2.59 -0.20 -2.01; Zn 2.60 -2.35 -0.39; Zn -2.60 -2.35 -0.39; Zn 1.28 -2.35 -2.73; Zn -1.29 -2.35 -2.73; Zn 0.00 4.07 -0.93"}}, "clean_surface": {"work_function_eV": {"r²SCAN+rVV10": 4.3, "PBEsol": 4.27, "RPBE": 3.96}}, "free_atom": {"moment_muB": {"r²SCAN+rVV10": 0.0, "PBEsol": 0.0, "RPBE": 0.0}}, "run_times": ["r²SCAN+rVV10 relaxation of a bulk metal in the DFT code (2 atoms): 10 s on 8 vCPUs (AMD EPYC).", "r²SCAN+rVV10 relaxation of a clean slab (108 atoms): 30 s on one H100.", "search for sites and paths on the learned potential PET-MAD-S v1.6.0 (109 atoms): 447 s on 8 vCPUs (AMD EPYC).", "r²SCAN+rVV10 single points that steer the search in the DFT code, 6 runs (109 atoms): 12 to 24 s each on one H100.", "search for sites and paths on the learned potential PET-MAD-S v1.6.0, corrected to the DFT points so far, 11 runs (109 atoms): 194 to 773 s each on 8 vCPUs (AMD EPYC, Intel Xeon).", "r²SCAN+rVV10 points that settle a minimum, and its search for lower states, in the DFT code, 5 runs (109 atoms): 32 to 52 s each on one H100.", "r²SCAN+rVV10 points that settle a saddle, and its search for lower states, in the DFT code, 4 runs (109 atoms): 34 to 48 s each on one H100.", "r²SCAN+rVV10 single point of a clean slab, with the search for lower states, in the DFT code (108 atoms): 27 s on one H100.", "r²SCAN+rVV10 states of a free atom in the DFT code (1 atoms): 23 s on 8 vCPUs (AMD EPYC).", "r²SCAN+rVV10 single points for the adatom's vibrations in the DFT code, 6 runs (109 atoms): 21 to 30 s each on one H100.", "PBEsol relaxation of a bulk metal in the DFT code (2 atoms): 8 s on 8 vCPUs (AMD EPYC).", "PBEsol relaxation of a clean slab, 2 runs (108 atoms): 9 to 20 s each on one H100.", "PBEsol single point of a clean slab, with the search for lower states, in the DFT code (108 atoms): 20 s on one H100.", "PBEsol states of a free atom in the DFT code (1 atoms): 11 s on 8 vCPUs (AMD EPYC).", "PBEsol points that settle a saddle, and its search for lower states, in the DFT code, 4 runs (109 atoms): 30 to 48 s each on one H100.", "PBEsol points that settle a minimum, and its search for lower states, in the DFT code, 3 runs (109 atoms): 27 to 46 s each on one H100.", "RPBE relaxation of a bulk metal in the DFT code (2 atoms): 8 s on 8 vCPUs (AMD EPYC).", "RPBE relaxation of a clean slab, 2 runs (108 atoms): 11 to 21 s each on one H100.", "RPBE single point of a clean slab, with the search for lower states, in the DFT code (108 atoms): 20 s on one H100.", "RPBE states of a free atom in the DFT code (1 atoms): 7 s on 8 vCPUs (AMD EPYC).", "RPBE points that settle a saddle, and its search for lower states, in the DFT code, 7 runs (109 atoms): 29 to 55 s each on one H100.", "RPBE points that settle a minimum, and its search for lower states, in the DFT code, 3 runs (109 atoms): 31 to 42 s each on one H100.", "RPBE single points that steer the search in the DFT code, 6 runs (109 atoms): 9 to 17 s each on one H100."]}